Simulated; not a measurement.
{"formula": "LaOCl", "space_group": "P4/nmm", "property": "an insulator's gap by self-consistent GW, with excitons in the screening", "method": {"name": "QSGW with the vertex, starting from the crystal as relaxed in r²SCAN", "program": "VASP 6.6.1; our DFT code", "as_run": ["QSGW with the vertex, by VASP on top of our DFT code's G₀W₀, on the structure that r²SCAN relaxed in our DFT code, without spin–orbit coupling or phonons. Starting from HSE06, the levels and orbitals are iterated in both G and the screening, first plainly and then with the attraction between electrons and holes in the screening."], "by_quantity": ["band gap, least direct gap: QSGW with the vertex"], "in_general": "Quasiparticle self-consistent GW, with a vertex that adds the attraction between electrons and holes to its screening, and so removes most of plain QSGW's excess. A like method missed measured gaps by 0.3 eV on average over 101 crystals (Großmann and colleagues, 2025). Spin–orbit coupling and phonons, which both narrow gaps, are left out. Our DFT code calculates the first step and VASP the further cycles. Our own scripts extrapolate the first step in plane waves and k-points, add the cycles' change, corrected for their coarse mesh, and interpolate onto denser bands.", "caveats": ["The vertex's step is from 8 k-points, with 22 filled bands and 56 empty ones. The numerical error is about ±0.25 eV, its largest part from the vertex's bands and cycles."]}, "notes": ["QSGW with the vertex, by VASP on top of our DFT code's G₀W₀, on the structure that r²SCAN relaxed in our DFT code, without spin–orbit coupling or phonons. Starting from HSE06, the levels and orbitals are iterated in both G and the screening, first plainly and then with the attraction between electrons and holes in the screening.", "The attraction between electrons and holes makes the electrons screen more strongly, and that is what narrows the gap."], "structure": {"origin_choice": 2, "cell": {"a": 4.119, "c": 6.947}, "sites": [["La", "2c", 0.25, 0.25, 0.1744], ["O", "2a", 0.75, 0.25, 0], ["Cl", "2c", 0.25, 0.25, 0.6317]], "relaxed_in": "r²SCAN", "starting_structure": "a measured one from the Crystallography Open Database"}, "values": {"band_gap_by_QSGW_with_the_vertex_in_eV": 7.01, "least_direct_gap_by_QSGW_with_the_vertex_in_eV": 7.01}, "notes_on_the_results": {"notes": ["Band gap by QSGW with the vertex: 7.01 eV, direct, at Γ. Other k-points, in another valley or along a flat band, lie so near an edge in energy that whether the gap is direct is too close to tell. Taken at face value, the valence band is about as high at a point near k = (0.12, 0.12, 0.04) as at Γ. Here k is in the reciprocal axes of the conventional cell.", "Between the two edge states HSE06 gives a gap of 5.70 eV, one step of GW from it gives 7.00, QSGW gives 7.59 and QSGW with the vertex gives 7.01."], "on_the_method": {"uncertainty_of_the_calculation": {"band gap": "0.25 eV"}}}, "run_times": {"this_calculation": ["Our DFT code, G₀W₀@HSE06 quasiparticle energies with their ground state, 2 runs (6 atoms, 292 bands, 100 eV screening cutoff): 43 s (32 k-points) and 70 s (64 k-points) on 4 vCPUs (Intel Xeon).", "Our DFT code, G₀W₀@r²SCAN quasiparticle energies with their ground state, 3 runs (6 atoms, 4 k-points): from 9 s (292 bands, 100 eV screening cutoff) to 38 s (1,146 bands, 260 eV screening cutoff) on 4 vCPUs (Intel Xeon), summing to 67 s.", "Our DFT code, G₀W₀@r²SCAN quasiparticle energies with their ground state (6 atoms, 4 k-points, 2,165 bands, 400 eV screening cutoff): 38 s on 16 vCPUs (AMD EPYC).", "Our DFT code, r²SCAN single point with band energies, 2 runs (6 atoms, 72 k-points): 3 s (bands at 11 k-points) and 5 s (bands at 1 k-point) on 4 vCPUs (AMD EPYC)."]}}